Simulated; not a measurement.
{"formula": "Li3NiCoMnO6", "space_group": "C2", "property": "the electronic and static permittivities, Born charges and optical vibrations at Γ", "method": {"name": "the dielectric response, starting from the crystal as relaxed in revPBE", "program": "our DFT code", "run_in": "revPBE", "as_run": ["Our DFT code calculated the response to a field and the vibrations at Γ by perturbation theory in revPBE, for the relaxed crystal, in its magnetic order."], "by_quantity": ["birefringence: revPBE, of the electrons alone, at long wavelengths; in size", "refractive index: revPBE, of the electrons alone, at long wavelengths"], "in_general": "Perturbation theory gives the electronic permittivity and, except in most magnets, the Born charges. Where it can't take the ground state's functional, another stands in. Harmonic vibrations give the ions' part. Against measurements, r²SCAN's electronic permittivity was typically 5% off (HSE06's 2%), at worst 31% high or 66% low, and the top frequency 3%. Across 120 crystals, r²SCAN's static permittivity was typically 4% off below 20, and 21% above. Our DFT code gives the electrons' response and force constants. A repeat uses VASP. Our own scripts take slopes where runs give only forces or Berry phases, impose symmetry and sum rules, find the modes, and apply Gonze and Lee's formulas.", "caveats": ["In our tests r²SCAN's ε∞ was 7% above measurement in GaAs, but 29% in Cu₂O, whose band edge has d states.", "The real crystal has Ni, Co and Mn mixed on one site. This is an ordered model of it."]}, "notes": ["Our DFT code calculated the response to a field and the vibrations at Γ by perturbation theory in revPBE, for the relaxed crystal, in its magnetic order."], "caution": "Some of these results are doubtful; see the notes after them.", "structure": {"cell": {"a": 5.047, "b": 8.695, "c": 5.109, "beta": 109.36}, "sites": [["Li", "2a", 0, 0, 0], ["Li", "2a", 0, 0.3323, 0], ["Li", "2a", 0, 0.6725, 0], ["Ni", "2b", 0, 0.1676, 0.5], ["Co", "2b", 0, 0.8336, 0.5], ["Mn", "2b", 0, 0.4998, 0.5], ["O", "4c", 0.2222, 0.6655, 0.7237], ["O", "4c", 0.2487, 0.4916, 0.2811], ["O", "4c", 0.2503, 0.3437, 0.7225]], "relaxed_in": "revPBE", "starting_structure": "a calculated one from the Materials Project"}, "values": {"electronic_permittivity": 7.75, "static_permittivity": 21.9, "refractive_index": 2.784, "birefringence": 0.978, "lowest_optical_vibration_at_Γ_in_cm⁻¹": 166, "highest_vibration_at_Γ_without_the_longitudinal_shift_in_cm⁻¹": 554, "highest_vibration_at_Γ_with_the_longitudinal_shift_in_cm⁻¹": 602}, "notes_on_the_results": {"notes": ["Electronic permittivity ε∞, with the ions held: 9.33 along b, and from 4.42 to 9.49 in the plane of a and c, with a mean of 7.75. Well below the gap and above the vibrations, the mean gives a refractive index of 2.784, and the birefringence is 0.978. In revPBE, whose gaps are usually too narrow, the least direct gap is only 0.97 eV, so the index and the figures that follow from it may be too large. In our tests r²SCAN's ε∞ was 7% above measurement in GaAs, but 29% in Cu₂O, whose band edge has d states.", "Born charges in e, as means over directions, with their range over an element's sites: Li +1.34 to +1.35, Ni +1.73, Co +1.87, Mn +4.17, O −2.02 to −1.94.", "Static permittivity, with the ions free and the cell held: 23.9 along b, and from 14.5 to 27.4 in the plane of a and c, with a mean of 21.9. Of the 14.2 that the ions add to the mean, 2.22 comes from the vibration at 166 cm⁻¹ (kinetic energy 40% Ni and 39% Li), 2.14 from that at 202 cm⁻¹ (92% Li) and 1.68 from that at 180 cm⁻¹ (57% Li and 27% Ni). The polar vibrations' mean frequency, weighted by what each adds and taken over inverse squares, is 237 cm⁻¹.", "Optical vibrations at Γ, without the longitudinal shift, run from 166 to 554 cm⁻¹, and number 33. The lowest one's kinetic energy is 40% Ni and 39% Li, and the highest one's 100% O. With the field that a long polar wave brings, the highest frequency in any direction is 602 cm⁻¹, and that vibration's kinetic energy is 54% O and 32% Li."], "on_the_method": {"caveats": ["In revPBE, whose gaps are usually too narrow, the least direct gap is only 0.97 eV, so the index and the figures that follow from it may be too large."]}}, "run_times": {"this_calculation": ["Our DFT code, revPBE DFPT Γ-point phonons, permittivity and Born charges with their ground state (24 atoms, 108 k-points, 144-point k-mesh for the field's response in a reduced basis, spin-polarised): 22 min on 16 vCPUs (AMD EPYC)."]}}